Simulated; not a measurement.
{"formula": "NaBa4F10", "space_group": "C2/m", "property": "magnetic ground state among collinear orders", "method": {"name": "r²SCAN", "program": "dft", "known_error": "On insulators without a U in our tests, it told rightly whether a magnet has a net moment or is an antiferromagnet in 124 of 135, missed measured ordered moments by 0.4 μB on average, and gave an order to 9 of 22 that really have none. Its competing phases and elements may have used any of our builds. Put on one zero, their energies agreed within 0.13 meV per atom in nine of ten, but about one magnetic run in fifty ended in another state."}, "notes": ["The moments are spins alone, and a site's is that within a sphere whose radius is about 0.4 of its atom's shortest bond.", "A label such as F4 counts that element's sites, in the structure's order.", "Where the moments lie on non-metals, the gap in r²SCAN can be far narrower than a hybrid functional's."], "caution": "Some of these results are doubtful; see the notes after them.", "structure": {"cell": {"a": 7.525, "b": 4.374, "c": 16.963, "beta": 96.85}, "sites": [["Na", "2a", 0, 0, 0], ["Ba", "4i", 0.1954, 0, 0.6067], ["Ba", "4i", 0.4138, 0, 0.1804], ["F", "4i", 0.0654, 0, 0.1301], ["F", "4i", 0.1529, 0, 0.447], ["F", "4i", 0.238, 0, 0.7653], ["F", "4i", 0.3757, 0, 0.0115], ["F", "4i", 0.4561, 0, 0.339]], "relaxed_in": "r²SCAN", "starting_structure": "a calculated one from the Alexandria database"}, "values": {"magnetic_order": "ferromagnetic", "kind_of_order_is_decided_in_this_method": false, "net_moment_μB_per_formula_unit": 1.0, "magnetisation_T": 0.042, "site_moments_μB": {"F4": 0.48}, "list_of_orders_from_another_structure_or_filling": [{"order": "spins opposed in 2/3 of the F4–F4 pairs at 2.55 Å and none at 16.46 Å", "energy_meV_per_magnetic_atom": -2.2}, {"order": "spins opposed in 2/3 of the F4–F4 pairs at 2.55 Å and all at 16.46 Å", "energy_meV_per_magnetic_atom": -2.2}, {"order": "spins opposed in none of the F4–F4 pairs at 2.55 Å and all at 16.46 Å", "energy_meV_per_magnetic_atom": 0.0}, {"order": "parallel spins", "energy_meV_per_magnetic_atom": 0}]}, "ground_state": {"method": "r²SCAN", "program": "dft", "energy_above_hull_meV_per_atom": 12}, "notes_on_the_results": {"notes": ["By their coarse meshes of k-points, the list's energies can be several meV off.", "The runs in the list of orders had another structure, spin state or filling of the orbitals than the ground state, so their energies don't measure the coupling of its spins.", "The crystal's relaxation began in space group R-3m with 15 atoms in the primitive cell, and didn't keep that symmetry.", "The magnetic order is undecided, since an order that lay near or below parallel spins in rougher runs has no final run on this structure. The values are for the lowest that has one.", "This is the lowest state found from 17 collinear starts. The list's distances and energies, per magnetic atom, are from rougher runs with fewer k-points, on one structure from earlier in the search, far from the final one. With the two compared states relaxed and with the full k-points, the best other state lies 1.9 meV per magnetic atom higher. The list leaves out further states, from +4.0 up. In the list, the states at 0.0 and 0 are metals. The atoms that count as magnetic here are 1/5 of the F.", "Parallel spins gain 234 meV per magnetic atom by a distortion that changes the crystal's symmetry, to which an opposed order led.", "Another order, which lay level with parallel spins in the rougher runs, has no final run on this state's structure. So their lead may be smaller."]}}